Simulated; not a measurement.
{"formula": "V3CoRh2", "space_group": "Cmmm", "property": "plasma frequency and Fermi velocity", "method": {"name": "r²SCAN", "program": "The DFT code and BoltzTraP2 26.3.1", "known_error": "In our tests on 28 metals, its plasma frequencies missed the measured ones by 13% in the median and were mostly too high, most of all in the magnets Fe and FeSn, at 1.7 and 2.6 times the measured."}, "notes": ["BoltzTraP2 interpolated the bands from 2561 irreducible k-points. The sums over the Fermi surface are at 300 K, without spin–orbit coupling. The plasma frequency is Drude's, unscreened. All electrons are taken to have one mean free path λ, which isn't calculated. Correlations that make electrons heavier are left out.", "These are the figures of the magnetic order that is given, and can change much with that order.", "The remaining notes are on the crystal's structure and ground state.", "r²SCAN puts the magnetic metals Cr, Fe and Co too low in energy beside many of their compounds, so one that has been made can seem unstable, most of all where that element is among its competing phases.", "r²SCAN can give a metal moments that are too large, or that the real one lacks, and can choose the wrong order."], "caution": "The crystal's structure or ground state is in some doubt; see the notes after the results.", "structure": {"cell": {"a": 3.834, "b": 11.464, "c": 7.076}, "sites": [["V", "4k", 0, 0, 0.2449], ["V", "8n", 0, 0.3302, 0.2397], ["Co", "4i", 0, 0.1691, 0], ["Rh", "2b", 0.5, 0, 0], ["Rh", "2c", 0.5, 0, 0.5], ["Rh", "4j", 0, 0.1664, 0.5]], "relaxed_in": "r²SCAN", "starting_structure": "a calculated one from the Alexandria database"}, "values": {"plasma_frequency_eV": 3.95, "rms_fermi_velocity_1e5_m_per_s": 3.04, "resistivity_times_mean_free_path_1e-16_ohm_m2": 10.6, "lowest_plasma_frequency_eV": 3.12, "highest_plasma_frequency_eV": 4.61, "resistivity_times_mean_free_path_along_best_axis_1e-16_ohm_m2": 7.53, "resistivity_times_mean_free_path_along_worst_axis_1e-16_ohm_m2": 16.3}, "ground_state": {"method": "r²SCAN", "program": "dft", "energy_above_hull_meV_per_atom": 69, "magnetic_order": "antiferromagnetic", "kind_of_order_is_decided_in_this_method": false}, "notes_on_the_results": {"notes": ["The plasma frequency is 4.61 eV along a, 3.97 along b and 3.12 along c, with a root mean square of 3.95. On their own k-mesh, these sums have 0.84 states per eV and atom at the Fermi level.", "The resistivity times λ is 7.53 × 10⁻¹⁶ Ω m² along a, 11.2 along b and 16.3 along c, with a harmonic mean of 10.6.", "The remaining notes are on the crystal's structure and ground state.", "The magnetic order is undecided, since the lowest states are too close to rank with confidence.", "In its magnetic order, a distortion shifts atoms by up to 0.01 Å, which is averaged out in the structure that is given."]}, "run_times": {"this_property": ["r²SCAN single point with band energies, 13 runs (12 atoms, 540 k-points, spin-polarised): from 52 s (bands at 137 k-points) to 99 s (bands at 320 k-points) on 16 vCPUs (AMD EPYC), summing to 17 min.", "BoltzTraP2, band interpolation and Boltzmann transport, 4 runs (12 atoms): from 6 s (22 bands, 137 irreducible k-points) to 44 s (24 bands, 2,561 irreducible k-points) on 4 vCPUs (AMD EPYC), summing to 66 s.", "Together these used 4.6 vCPU-hours."]}}